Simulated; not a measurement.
{"formula": "CsRb(ClO3)2", "space_group": "C2/c", "property": "band gap", "method": {"name": "HSE06, without phonons or spin–orbit coupling, but for the values that name the coupling", "program": "dft"}, "notes": ["Coordinates of k are in the reciprocal axes of the conventional cell."], "values": {"band_gap_eV": 7.26, "gap_type": "direct", "valence_top_at": "zone-boundary point k = (0, 1, 0)", "conduction_bottom_at": "zone-boundary point k = (0, 1, 0)", "least_direct_gap_eV": 7.26, "band_gap_with_spin_orbit_eV": 7.26}, "structure": {"cell": {"a": 9.434, "b": 12.001, "c": 7.869, "beta": 108.08}, "sites": [["Cs", "4e", 0, 0.1616, 0.25], ["Rb", "4e", 0, 0.5763, 0.25], ["Cl", "8f", 0.2008, 0.1211, 0.7708], ["O", "8f", 0.1377, 0.3759, 0.1223], ["O", "8f", 0.1653, 0.2296, 0.6756], ["O", "8f", 0.1848, 0.0329, 0.6326]], "relaxed_in": "r²SCAN", "starting_structure": "a calculated one from the Alexandria database"}, "ground_state": {"method": "r²SCAN", "program": "dft", "energy_above_hull_meV_per_atom": 115, "band_gap_eV": 6.08, "magnetic_order": "none"}, "notes_on_the_results": {"notes": ["The conduction bands are as low at Γ, to within 0.01 eV.", "Spin–orbit coupling doesn't change the gap in r²SCAN on this structure, and so is taken not to change HSE06's."], "on_the_method": {"known_error": "In our tests on 19 crystals other than halides to which it gave over 6 eV, HSE06 missed the measured gap, mostly an edge of absorption, by 0.65 eV on average, and was usually too narrow."}}, "run_times": {"this_property": ["HSE06 single point with band energies (20 atoms, 12 k-points, bands at 5 k-points): 25 s on 16 vCPUs (Intel Xeon).", "r²SCAN+SOC single point with band energies (20 atoms, 3×3×3 k-mesh, with a search for the band edges over many further k-points): 28 s on 16 vCPUs (Intel Xeon).", "Together these used 14 vCPU-minutes.", "Of these, the runs added for a study of the band edges with spin–orbit coupling (methods run: r²SCAN+SOC) used 7.5 vCPU-minutes.", "A calculation may also rest on runs that weren't added for it."]}}